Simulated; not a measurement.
{"formula": "Cs2ZnGe3Te8", "space_group": "P2_12_12_1", "property": "the band gap in LAK, TASK, mTASK or HLE17, semilocal stand-ins for a hybrid", "method": {"name": "a meta-GGA made for gaps, starting from the crystal as relaxed in r²SCAN+rVV10", "program": "VASP 6.6.1", "settings": {"functional": "LAK"}, "run_in": "LAK", "in_general": "Each meta-GGA is self-consistent on the ground state's structure and magnetic order, without spin–orbit coupling. Against measured gaps, our mean signed errors for s–p semiconductors and for insulators over 4.5 eV were: TASK +0.1 and −0.5 eV, mTASK +0.4 and +0.5, LAK −0.2 and −2.4, HLE17 −0.3 and −1.7, and r²SCAN −0.6 and −2.5. All were low for oxides with empty d shells, and TASK averaged −0.7 in oxides and fluorides. VASP gives the levels, and our own scripts find the band edges. Any check in GPAW calls Libxc through a wrapper of our own for LAK and HLE17, and makes some of its PAW files afresh."}, "structure": {"cell": {"a": 8.167, "b": 13.139, "c": 18.851}, "sites": [["Cs", "4a", 0.2468, 0.1125, 0.4496], ["Cs", "4a", 0.2441, 0.8185, 0.3498], ["Zn", "4a", 0.0108, 0.0013, 0.1546], ["Ge", "4a", 0.0025, 0.5132, 0.8475], ["Ge", "4a", 0.2345, 0.5695, 0.5183], ["Ge", "4a", 0.2429, 0.5585, 0.1755], ["Te", "4a", 0.0082, 0.8827, 0.5462], ["Te", "4a", 0.0128, 0.8873, 0.7615], ["Te", "4a", 0.021, 0.1212, 0.2679], ["Te", "4a", 0.0307, 0.1238, 0.0428], ["Te", "4a", 0.238, 0.3732, 0.5445], ["Te", "4a", 0.2403, 0.3745, 0.3427], ["Te", "4a", 0.2454, 0.1335, 0.6527], ["Te", "4a", 0.2489, 0.3625, 0.1494]], "relaxed_in": "r²SCAN+rVV10", "starting_structure": "a measured one from the Crystallography Open Database"}, "values": {"band_gap_in_LAK_in_eV": 0.91, "excess_of_the_least_direct_gap_over_the_band_gap_in_LAK_in_eV": 0.01}, "notes_on_the_results": {"notes": ["Band gap in LAK, by VASP, on the structure that r²SCAN+rVV10 gave: 0.91 eV, indirect, from Γ to a point near k = (0, 0.33, 0). At their nearest, the two edges' k-points lie 0.16 Å⁻¹ apart. The least direct gap is 0.92 eV, at a point near k = (0, 0.27, 0). Here k is in the reciprocal axes of the conventional cell.", "Band gap in r²SCAN+rVV10 itself, by our DFT code in the ground state: 0.72 eV, indirect, from Γ to a point near k = (0, 0.33, 0)."]}, "run_times": {"this_calculation": ["VASP, LAK ground state and band-edge search (56 atoms, 12 k-points): 67 min on 60 vCPUs (AMD EPYC)."]}}